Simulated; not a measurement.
{"material": "amorphous Ag₁₁Sb₉Te₈₀", "family": "selector and phase-change alloys", "design": {"base": "Te", "second": "Ag", "second_percent": 11, "third": "Sb", "third_percent": 9, "fourth": null, "fourth_percent": 0}, "nominal_atomic_percent": {"Ag": 11.0, "Sb": 9.0, "Te": 80.0}, "method": "One cell of this glass, which learned potentials quenched from the melt and DFT then relaxed. One cell's values scatter about the glass's. The melts were cooled under a load, which was chosen to bring six trial glasses near their measured densities. So fast a quench leaves more disorder than a real glass has, and the composition may really crystallise or unmix. VASP then calculated the cells in r²SCAN+rVV10 at one k-point, without spin. A cell counts as relaxed if no force is over 0.15 eV/Å. A learned potential proposes how the ions follow a strain or a field, and directions in which it slides are pinned. That can leave one cell's modulus a fifth too high. The moduli are Voigt's averages, an upper bound. Neighbours are counted within 0.4 Å of the sum of their covalent radii but not across four-membered rings, and their means are over the atoms. The mean bond length averages each kind of bond's median. The formation energy is from the elements' crystals and molecules, whose runs had their own cutoff and k-meshes, with no correction. The electrons' responses are plain r²SCAN's. The spectrum is of independent electrons on a finer mesh, with the empty bands raised by HSE06's shift. Tauc's line is fitted where α is 100,000 to 400,000 per cm. The index is at 1550 nm, from that spectrum alone. The index leaves out the defects' absorption, below the Tauc gap or under 0.25 eV in r²SCAN. A nearly gapless cell's index can be a fifth from the others'.", "check_against_measurements": {"summary": "Against measurements on chalcogenide films and glasses, this method's mean error, and its root-mean-square error in a change, were: density 3% low and 4% (32 cases, and 1 with no value); Young's modulus 14% low and 20% (32 cases); index 7% high and 11% (18 cases); dielectric constant κ 4% high and 24% (8 cases, and 2 with no value); Tauc gap 22% low and 29% (27 cases). Over amorphous materials of all sorts, they were 1% high and 2% for 50 bond lengths, and 1% high and 13% for 53 coordination numbers. Between like materials the Tauc gap did no better than predicting no change. There were too few cases to judge dielectric constant κ. No formation energy or thermal conductivity was compared.", "properties": {"density": {"bar": "met", "least_change_taken_as_resolved": "10%"}, "Young's modulus": {"bar": "missed, with an error in a change of 20%, against a bar of 13% and 44% for predicting no change", "least_change_taken_as_resolved": "22%"}, "refractive index": {"bar": "missed, with an error in a change of 11%, against a bar of 3.5% and 22% for predicting no change", "least_change_taken_as_resolved": "13%"}, "mean bond length": {"bar": "missed, with an error in a change of 2.7% among films, against a bar of 2% and 22% for predicting no change", "least_change_taken_as_resolved": "4%"}, "mean coordination number": {"bar": "missed, with an error in a change of 13% (15% among films), against a bar of 10% and 69% for predicting no change", "least_change_taken_as_resolved": "17%"}}, "failed": {"Tauc gap, between like materials": "an error in a change of 29%, against a bar of 9% and 24% for predicting no change"}}, "atoms_in_the_cell": {"Ag": 11, "Sb": 9, "Te": 80}, "density_g_per_cm3": 6.24, "youngs_modulus_gpa": 24.873, "mean_coordination": 3.04, "mean_bond_length_angstrom": 2.892, "formation_energy_ev_per_atom": 0.063, "bulk_modulus_gpa": 22.959, "shear_modulus_gpa": 9.426, "failures": [], "structure_from_the_learned_potential": {"cubic_cell_side_angstrom": 14.695, "positions_angstrom": {"Ag": [[11.721, 8.506, 13.886], [13.961, 8.233, 8.91], [12.765, 8.401, 4.84], [0.153, 8.121, 14.454], [10.575, 12.638, 0.282], [0.061, 11.865, 4.021], [2.603, 12.075, 12.558], [4.348, 7.468, 11.461], [4.95, 13.254, 7.854], [4.62, 2.08, 11.088], [9.282, 8.75, 1.477]], "Sb": [[3.7, 5.625, 1.122], [1.34, 5.409, 4.298], [3.052, 6.145, 8.278], [7.467, 6.515, 9.123], [6.144, 8.784, 7.664], [7.932, 1.404, 5.085], [10.377, 10.574, 7.683], [4.621, 1.573, 0.972], [13.518, 13.508, 8.36]], "Te": [[3.212, 3.559, 13.919], [1.602, 9.564, 3.161], [12.039, 13.918, 12.988], [13.338, 10.892, 6.27], [1.79, 0.074, 13.346], [6.386, 5.992, 0.263], [11.2, 8.16, 9.03], [8.584, 11.814, 13.11], [12.203, 10.479, 1.025], [7.125, 3.639, 3.422], [3.679, 9.085, 9.199], [4.937, 6.505, 5.863], [2.164, 0.222, 1.964], [9.941, 1.27, 2.467], [4.73, 11.07, 6.102], [4.81, 13.664, 13.844], [2.519, 3.804, 6.509], [10.775, 9.926, 3.529], [5.136, 9.533, 0.064], [10.16, 5.374, 3.836], [7.318, 3.086, 0.141], [10.761, 2.949, 5.243], [2.963, 7.609, 13.843], [10.642, 1.413, 9.295], [5.193, 0.392, 5.218], [8.955, 13.059, 5.861], [10.034, 9.678, 11.904], [13.419, 10.626, 11.988], [1.953, 1.259, 10.837], [7.666, 10.932, 0.85], [11.141, 12.578, 9.621], [10.868, 6.81, 6.286], [13.966, 4.893, 9.5], [14.259, 7.507, 2.459], [0.19, 2.734, 7.872], [6.008, 9.701, 11.97], [10.154, 4.96, 11.663], [7.876, 10.68, 9.164], [10.603, 4.203, 8.945], [9.729, 0.906, 12.386], [2.128, 13.269, 5.493], [13.373, 1.133, 10.081], [1.653, 5.39, 10.842], [2.185, 14.176, 8.287], [7.486, 1.923, 7.988], [8.685, 8.723, 5.519], [14.331, 12.373, 1.182], [7.057, 11.163, 4.616], [4.814, 8.622, 2.914], [1.656, 10.757, 0.14], [0.775, 1.042, 5.063], [13.667, 1.012, 14.41], [5.988, 14.227, 11.366], [0.874, 10.347, 7.985], [7.676, 13.623, 8.425], [0.982, 3.329, 1.449], [8.453, 0.28, 0.212], [10.046, 6.458, 0.113], [3.758, 12.563, 1.975], [12.126, 5.321, 1.721], [7.229, 7.218, 2.741], [0.023, 6.949, 6.324], [7.164, 2.916, 12.001], [4.386, 3.373, 3.28], [13.146, 14.407, 4.018], [11.93, 3.056, 13.111], [13.984, 3.564, 3.86], [2.208, 8.67, 5.752], [10.386, 13.158, 3.034], [8.097, 7.781, 12.492], [4.5, 11.934, 10.505], [5.134, 5.201, 10.037], [4.662, 1.444, 8.139], [0.39, 8.316, 11.532], [6.086, 14.118, 2.696], [0.523, 12.047, 10.417], [11.673, 0.22, 6.36], [13.974, 5.014, 13.831], [12.608, 6.666, 11.908], [7.26, 5.223, 6.625]]}}, "structure_relaxed_by_dft": {"cubic_cell_side_angstrom": 14.924, "positions_angstrom": {"Ag": [[11.761, 8.427, 14.111], [14.573, 8.042, 9.137], [12.869, 8.743, 4.668], [0.072, 7.893, 14.717], [10.446, 12.67, 0.088], [0.005, 11.998, 3.837], [2.649, 12.358, 12.661], [4.264, 7.013, 12.06], [4.986, 13.638, 8.384], [5.108, 1.912, 11.01], [9.388, 8.934, 1.391]], "Sb": [[3.84, 5.578, 1.226], [1.134, 5.551, 4.466], [3.002, 6.369, 8.57], [7.34, 7.194, 9.005], [5.871, 9.318, 7.594], [8.251, 1.623, 4.926], [10.939, 10.602, 7.729], [4.755, 1.541, 1.037], [13.698, 13.612, 8.432]], "Te": [[3.293, 3.495, 14.288], [1.488, 9.653, 3.241], [12.123, 14.158, 13.337], [13.549, 11.014, 6.485], [1.88, 0.15, 13.571], [6.506, 6.083, 0.328], [11.733, 8.223, 9.163], [8.613, 11.739, 12.982], [12.322, 10.609, 0.754], [7.258, 3.942, 3.514], [3.635, 9.361, 9.555], [4.783, 6.812, 5.951], [2.246, 0.209, 1.931], [10.178, 1.241, 2.229], [4.47, 12.444, 5.814], [4.777, 13.87, 14.09], [2.392, 4.065, 6.764], [11.075, 10.223, 3.243], [5.183, 9.602, 0.158], [10.392, 5.516, 4.032], [7.354, 3.333, 0.115], [10.79, 3.025, 5.364], [2.914, 7.608, 14.382], [10.815, 1.467, 9.416], [4.978, 0.372, 5.042], [9.399, 13.355, 5.675], [10.141, 9.545, 12.093], [13.592, 10.8, 12.156], [2.379, 1.278, 11.05], [7.776, 11.125, 0.647], [11.315, 12.67, 9.63], [11.28, 6.933, 6.555], [14.311, 4.954, 9.706], [14.36, 7.526, 2.463], [0.16, 2.814, 8.026], [6.047, 9.231, 12.064], [10.416, 4.991, 11.778], [7.937, 10.858, 9.178], [10.829, 4.252, 9.084], [9.892, 0.948, 12.645], [1.647, 13.072, 5.996], [13.478, 1.071, 10.174], [1.791, 5.382, 11.099], [2.344, 14.401, 8.88], [7.754, 2.222, 7.782], [8.374, 9.26, 5.418], [14.475, 12.608, 0.997], [7.343, 11.705, 4.443], [4.926, 8.877, 3.01], [1.723, 11.066, 0.172], [0.968, 0.814, 5.352], [13.796, 1.065, 14.737], [6.285, 14.362, 11.759], [1.08, 10.329, 8.255], [7.785, 13.483, 8.309], [1.027, 3.281, 1.544], [8.542, 0.275, 0.217], [10.183, 6.476, 0.345], [3.687, 12.66, 1.863], [12.307, 5.284, 1.803], [7.475, 7.731, 3.149], [14.421, 7.128, 6.302], [7.329, 3.093, 12.228], [4.616, 3.088, 3.639], [13.523, 14.55, 4.109], [12.124, 3.033, 13.345], [14.292, 3.438, 3.966], [2.043, 8.721, 5.868], [10.758, 13.414, 2.933], [8.157, 7.594, 12.773], [4.781, 12.151, 10.802], [5.29, 5.476, 10.04], [5.107, 1.582, 8.162], [0.304, 8.552, 11.967], [6.207, 14.233, 2.727], [0.556, 12.322, 10.655], [12.036, 0.25, 6.415], [14.21, 4.916, 14.175], [12.811, 6.637, 12.212], [7.229, 5.696, 6.611]]}}, "run_times": ["melt and quench on the learned potential PET-MAD-S 1.6 (with VASP's single points, to correct its pressure), 6 runs (100 atoms): 6,857 to 6,948 s each on 4 vCPUs (AMD EPYC).", "r²SCAN+rVV10 relaxation in VASP, 6 runs (100 atoms): 995 to 4,646 s each on 16 vCPUs (AMD EPYC, Intel Xeon).", "r²SCAN response to a field in VASP, with no result, 3 runs: 138 to 197 s each on 16 vCPUs (AMD EPYC).", "r²SCAN+rVV10 elastic constants in VASP, 6 runs (100 atoms): 981 to 3,674 s each on 16 vCPUs (AMD EPYC, Intel Xeon).", "HSE06 levels in VASP, 4 runs (100 atoms): 334 to 435 s each on 16 vCPUs (AMD EPYC).", "r²SCAN optical spectrum in VASP, 4 runs (100 atoms): 877 to 1,155 s each on 16 vCPUs (AMD EPYC).", "r²SCAN response to a field in VASP (100 atoms): 13,570 s on 16 vCPUs (AMD EPYC)."]}